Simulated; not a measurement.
{"formula": "SiC", "crystal": "3C-SiC", "space_group": "F-43m", "property": "how much a point defect lowers the lattice thermal conductivity", "of": {"defect": "O on C's site", "site": "4c (0.25, 0.25, 0.25)", "charge": 1, "unpaired_electrons": 1, "guest's_distance_from_that_site_in_r²SCAN_Å": 0.0, "masses_amu": {"O": 16.0, "C": 12.0}, "1e20_per_cm3_as_percent_of_the_atoms": 0.1}, "series": ["Defects on C's site in 3C-SiC, at a charge of +1, as scatterers of heat", "O on C's site in 3C-SiC, at each charge, as a scatterer of heat", "O on C's site in different crystals, at a charge of +1, as a scatterer of heat"], "method": {"programs": "VASP 6.6.1 for the forces, phono3py 4.13 for three-phonon scattering and the Boltzmann equation, FourPhonon 1.3 for four-phonon scattering, and our own scripts for the sum over the three lowest branches, isotope scattering (by Tamura's formula), relaxations, force constants and T-matrix", "steps": ["The defect's spin and starting structure were taken from a separate search of ours in VASP, among several structures.", "It was relaxed in r²SCAN in supercells of 64 and 216 sites, and from r²SCAN's structure in HSE06 and in PBEsol in 64, each at that method's own lattice constants, in a uniform background charge, with its spin held. Since one k-point can distort a defect in the small supercell, r²SCAN relaxed it there with 4 symmetric ones, and the force that one alone then leaves was taken out of the other two methods' relaxations. Its distances and stretching constants are given for the large supercell in r²SCAN, and for the small one in the other two. ", "In each of those, force constants were calculated for the guest and its first neighbours, and for any far-moved or spin-bearing atoms and their neighbours, by moves of ±0.02 Å, with symmetry used for equivalent atoms. In r²SCAN's small supercell that was done for the nearest 17 atoms, out to about the second neighbours, and every method takes the outer ones' part from there. HSE06 and PBEsol take the change from the small supercell to the large one from r²SCAN. Further out, to about 8 Å, the change in the force constants comes from the defect's strain and the pure crystal's third-order constants.", "Each phonon's rate of scattering is the T-matrix's, which holds to all orders for one defect in an endless crystal (after Mingo and others, 2010). It's averaged over the defect's orientations, multiplied by the concentration, and added to the phonon's other rates. A rate that is given for a frequency is a weighted mean over the phonons within about 12% of it, each scaled to it as the fourth power (or within about 20% and as the square, for the pure crystal's). So near a sharp resonance it can be far from the rate at that very frequency. Mass and bonds interfere, so their separate parts don't add up to the whole. A resonance here is a frequency at which one scattering channel's phase shift rises through an odd multiple of π/2, where that channel scatters as strongly as it can. It may be sharp or very broad, and is counted only if the shift goes on by at least 0.1π before it falls back. The shifts are found with the crystal's spectrum smoothed over about 0.2% of its highest frequency, so a resonance that needs a sharper feature of that spectrum, such as a flat band's edge, isn't counted. In 200 tests on coarser grids of frequencies and wavevectors, 96% gave the same result within 3%. In the others the lowest resonance moved by up to 60%, or was found on only one grid.", "The pure crystal was relaxed in each method, at 0 K and with no thermal expansion. HSE06's was relaxed in r²SCAN with the hybrid's change in the forces and stress added, as found in a supercell of 64 atoms.", "Its harmonic force constants come from moving each atom by ±0.02 Å, in r²SCAN in a supercell of 216 atoms. HSE06's and PBEsol's are those, plus the method's own difference from r²SCAN in 64 atoms. Each supercell has one k-point, away from Γ, and a cutoff of 420 eV. The dipoles' long-range part has VASP's Born charges in PBEsol, and the electronic permittivity in r²SCAN from our DFT code. It's multiplied by 1.02 in HSE06 and 0.92 in PBEsol, as fitted to their distant force constants.", "Its third- and fourth-order constants were fitted to the forces in small, randomly shaken supercells, in r²SCAN and in PBEsol. HSE06 has no fit of its own. It takes r²SCAN's, with the third order multiplied by 1.02, the ratio of the two methods' cubic forces in one shaken supercell.", "The conductivity is the lattice's alone, with three-phonon, four-phonon and natural isotope scattering, and is a mean over directions unless one is named. Relaxation times were summed over a mesh of 29,791 wavevectors, except in the three lowest branches, which our own script summed over 6,000 distinct ones that crowd towards Γ. There the three- and four-phonon rates are interpolated, with the three-phonon ones near Γ calculated on meshes two and four times as fine. For longer waves than were calculated, both are taken to fall as the square of the frequency. What the full solution of the Boltzmann equation adds to the relaxation times' result was taken from a mesh of 9,261 wavevectors, and the tunnelling between branches was added."], "known_error": "This method missed our pass mark against measurements at 300 K. For 11 impurities that give few free carriers, r²SCAN's added thermal resistivity is typically off by a factor of 1.6, either way, where the mark was 1.5. The worst three are off by 2.5 to 3, and the conductivity itself typically by 22%. Of 21 pairs of their samples that differ clearly, 15 are in the right order. A twelfth impurity gave no result. It's much worse for dopants that give free carriers. For five in Si, 3C-SiC and GaN, the measured added resistivity is typically four times r²SCAN's, and can be far more, probably because the carriers' own scattering is left out. So these values aren't those of a crystal with that many free carriers. The change in the force constants is cut off beyond the nearest atoms, in every method alike. Against r²SCAN's own forces for a frozen sound wave, on ten dopants, that put the bonds' part of the scattering off by about 10% in the middle of the acoustic band, and by a typical factor of 1.5 (2.7 at worst) at the lowest frequencies tested, either way. Against published calculations of 12 defects, r²SCAN's added resistivity is within 40% for nine. For three shallow dopants it's about two to four times smaller than theirs, which we haven't explained."}, "results": {"r²SCAN": {"mean_conductivity_at_300_K_without_free_carriers_W_per_m_K": {"pure": 477, "1e17 per cm³": 475, "1e18 per cm³": 458, "1e19 per cm³": 394, "1e20 per cm³": 241, "1e21 per cm³": 76.0}, "defects_per_cm3_that_lower_it_by": {"a tenth": 3.8e+18, "half": 1e+20}, "with_1e20_defects_per_cm3": {"fall_at_300_K_percent": 49, "added_thermal_resistivity_at_300_K_m_K_per_kW": 2.0, "conductivity_at_300_K_with_part_of_the_scattering_W_per_m_K": {"the change of mass alone": 471, "the change of the bonds alone": 225}, "other_conductivities_W_per_m_K": {"at 200 K": {"pure": 921, "with_defects": 327}, "at 400 K": {"pure": 317, "with_defects": 190}, "at 600 K": {"pure": 190, "with_defects": 132}, "with boundaries that limit free paths to 20 nm, at 300 K": {"pure": 37.9, "with_defects": 33.5}, "with boundaries that limit free paths to 100 nm, at 300 K": {"pure": 115, "with_defects": 82.9}, "with boundaries that limit free paths to 1000 nm, at 300 K": {"pure": 282, "with_defects": 146}}, "below_which_half_of_the_heat_is_carried_by_relaxation_times_at_300_K": {"frequency_THz": {"pure": 5.7}, "free_path_nm": {"pure": 470}}, "mean_scattering_rates_of_phonons_at_300_K_per_ns": {"2 THz": {"by_the_defects": 0.81, "by_their_mass_alone": 0.0013, "by_their_bonds_alone": 0.79, "in_the_pure_crystal": 1.9}, "3 THz": {"by_the_defects": 7.8, "by_their_mass_alone": 0.007, "by_their_bonds_alone": 7.3, "in_the_pure_crystal": 9.2}, "4 THz": {"by_the_defects": 140, "by_their_mass_alone": 0.024, "by_their_bonds_alone": 99, "in_the_pure_crystal": 8.1}, "6 THz": {"by_the_defects": 62, "by_their_mass_alone": 0.14, "by_their_bonds_alone": 89, "in_the_pure_crystal": 25}, "8 THz": {"by_the_defects": 28, "by_their_mass_alone": 0.67, "by_their_bonds_alone": 39, "in_the_pure_crystal": 28}, "12 THz": {"by_the_defects": 42, "by_their_mass_alone": 0.87, "by_their_bonds_alone": 76, "in_the_pure_crystal": 100}}}, "lowest_resonance": {"frequency_THz": 4.6}, "the_guest's_neighbours": [{"to": "4 Si", "distance_Å": 2.01, "stretching_constant_eV_per_Å2": -2.7}], "C's_neighbours_in_the_pure_crystal": [{"to": "4 Si", "distance_Å": 1.89, "stretching_constant_eV_per_Å2": 10.0}], "principal_stiffnesses_against_moving_that_atom_alone_eV_per_Å2": {"O": [6.5, 6.5, 6.5], "C in the pure crystal": [25.4, 25.4, 25.4]}}, "HSE06": {"mean_conductivity_at_300_K_without_free_carriers_W_per_m_K": {"pure": 517, "1e17 per cm³": 515, "1e18 per cm³": 497, "1e19 per cm³": 425, "1e20 per cm³": 257, "1e21 per cm³": 86.5}, "defects_per_cm3_that_lower_it_by": {"a tenth": 3.7e+18, "half": 9.8e+19}, "with_1e20_defects_per_cm3": {"fall_at_300_K_percent": 50, "added_thermal_resistivity_at_300_K_m_K_per_kW": 2.0, "conductivity_at_300_K_with_part_of_the_scattering_W_per_m_K": {"the change of mass alone": 510, "the change of the bonds alone": 240}, "other_conductivities_W_per_m_K": {"at 200 K": {"pure": 986, "with_defects": 355}, "at 400 K": {"pure": 344, "with_defects": 201}, "at 600 K": {"pure": 207, "with_defects": 141}, "with boundaries that limit free paths to 20 nm, at 300 K": {"pure": 39.1, "with_defects": 34.2}, "with boundaries that limit free paths to 100 nm, at 300 K": {"pure": 121, "with_defects": 84.6}, "with boundaries that limit free paths to 1000 nm, at 300 K": {"pure": 305, "with_defects": 151}}, "below_which_half_of_the_heat_is_carried_by_relaxation_times_at_300_K": {"frequency_THz": {"pure": 5.8}, "free_path_nm": {"pure": 510}}, "mean_scattering_rates_of_phonons_at_300_K_per_ns": {"2 THz": {"by_the_defects": 0.5, "by_their_mass_alone": 0.0013, "by_their_bonds_alone": 0.49, "in_the_pure_crystal": 1.9}, "3 THz": {"by_the_defects": 4.2, "by_their_mass_alone": 0.007, "by_their_bonds_alone": 4.0, "in_the_pure_crystal": 8.5}, "4 THz": {"by_the_defects": 40, "by_their_mass_alone": 0.024, "by_their_bonds_alone": 35, "in_the_pure_crystal": 7.4}, "6 THz": {"by_the_defects": 110, "by_their_mass_alone": 0.15, "by_their_bonds_alone": 150, "in_the_pure_crystal": 22}, "8 THz": {"by_the_defects": 33, "by_their_mass_alone": 0.69, "by_their_bonds_alone": 45, "in_the_pure_crystal": 28}, "12 THz": {"by_the_defects": 43, "by_their_mass_alone": 0.9, "by_their_bonds_alone": 88, "in_the_pure_crystal": 91}}}, "lowest_resonance": {"frequency_THz": 5.0}, "the_guest's_neighbours": [{"to": "4 Si", "distance_Å": 2.0, "stretching_constant_eV_per_Å2": -2.7}], "C's_neighbours_in_the_pure_crystal": [{"to": "4 Si", "distance_Å": 1.88, "stretching_constant_eV_per_Å2": 10.5}], "principal_stiffnesses_against_moving_that_atom_alone_eV_per_Å2": {"O": [7.1, 7.1, 7.1], "C in the pure crystal": [26.1, 26.1, 26.1]}}, "PBEsol": {"mean_conductivity_at_300_K_without_free_carriers_W_per_m_K": {"pure": 463, "1e17 per cm³": 461, "1e18 per cm³": 451, "1e19 per cm³": 393, "1e20 per cm³": 242, "1e21 per cm³": 94.0}, "defects_per_cm3_that_lower_it_by": {"a tenth": 5.5e+18, "half": 1.1e+20}, "with_1e20_defects_per_cm3": {"fall_at_300_K_percent": 48, "added_thermal_resistivity_at_300_K_m_K_per_kW": 2.0, "conductivity_at_300_K_with_part_of_the_scattering_W_per_m_K": {"the change of mass alone": 457, "the change of the bonds alone": 229}, "other_conductivities_W_per_m_K": {"at 200 K": {"pure": 892, "with_defects": 359}, "at 400 K": {"pure": 306, "with_defects": 184}, "at 600 K": {"pure": 182, "with_defects": 127}, "with boundaries that limit free paths to 20 nm, at 300 K": {"pure": 37.5, "with_defects": 32.2}, "with boundaries that limit free paths to 100 nm, at 300 K": {"pure": 113, "with_defects": 76.7}, "with boundaries that limit free paths to 1000 nm, at 300 K": {"pure": 279, "with_defects": 138}}, "below_which_half_of_the_heat_is_carried_by_relaxation_times_at_300_K": {"frequency_THz": {"pure": 5.5}, "free_path_nm": {"pure": 510}}, "mean_scattering_rates_of_phonons_at_300_K_per_ns": {"2 THz": {"by_the_defects": 0.29, "by_their_mass_alone": 0.0015, "by_their_bonds_alone": 0.29, "in_the_pure_crystal": 2.6}, "3 THz": {"by_the_defects": 2.1, "by_their_mass_alone": 0.0081, "by_their_bonds_alone": 2.0, "in_the_pure_crystal": 8.7}, "4 THz": {"by_the_defects": 13, "by_their_mass_alone": 0.028, "by_their_bonds_alone": 12, "in_the_pure_crystal": 7.2}, "6 THz": {"by_the_defects": 240, "by_their_mass_alone": 0.18, "by_their_bonds_alone": 260, "in_the_pure_crystal": 25}, "8 THz": {"by_the_defects": 44, "by_their_mass_alone": 0.87, "by_their_bonds_alone": 58, "in_the_pure_crystal": 32}, "12 THz": {"by_the_defects": 46, "by_their_mass_alone": 0.72, "by_their_bonds_alone": 92, "in_the_pure_crystal": 100}}}, "lowest_resonance": {"frequency_THz": 5.7}, "the_guest's_neighbours": [{"to": "3 Si", "distance_Å": 2.01, "stretching_constant_eV_per_Å2": -1.9}, {"to": "1 Si", "distance_Å": 2.02, "stretching_constant_eV_per_Å2": -1.9}], "C's_neighbours_in_the_pure_crystal": [{"to": "4 Si", "distance_Å": 1.89, "stretching_constant_eV_per_Å2": 10.1}], "principal_stiffnesses_against_moving_that_atom_alone_eV_per_Å2": {"O": [6.7, 6.7, 6.7], "C in the pure crystal": [24.3, 24.3, 24.3]}}}, "agreement": "At 300 K, 1e20 of these defects per cm³ lower the mean conductivity by 49% in r²SCAN, 50% in HSE06 and 48% in PBEsol. So the methods agree closely on the added resistivity, whose largest value is 1.05 times the smallest. Beside that of the C that it replaces, the guest's mean stiffness is 75% lower in r²SCAN, 73% lower in HSE06 and 73% lower in PBEsol. In every method the change of the bonds alone scatters more than that of mass. The lowest resonance is at 4.6 THz in r²SCAN, 5.0 THz in HSE06 and 5.7 THz in PBEsol.", "structure": {"host": {"cell_in_Å": {"r²SCAN": {"a": 4.354}, "HSE06": {"a": 4.344}, "PBEsol": {"a": 4.358}}, "sites_in_r²SCAN": [["Si", "4a", 0.0, 0.0, 0.0], ["C", "4c", 0.25, 0.25, 0.25]], "starting_structure": "a measured one from the Crystallography Open Database"}, "the_guest's_place_in_r²SCAN_as_fractions_of_the_cell": [0.25, 0.25, 0.25], "nearby_atoms_in_r²SCAN_in_Å_from_the_guest_with_x_along_a_and_y_in_the_plane_of_a_and_b": [["O", 0.0, 0.0, 0.0], ["Si", -1.16, -1.16, -1.16], ["Si", 1.16, 1.16, -1.16], ["Si", 1.16, -1.16, 1.16], ["Si", -1.16, 1.16, 1.16], ["C", 2.17, 2.17, 0.01], ["C", -2.17, -2.17, 0.01], ["C", -2.17, 0.01, -2.17], ["C", -0.01, 2.17, -2.17], ["C", 2.17, 0.01, 2.17], ["C", -0.01, -2.17, 2.17], ["C", 2.17, -2.17, -0.01], ["C", 0.01, -2.17, -2.17], ["C", 2.17, -0.01, -2.17], ["C", -2.17, 2.17, -0.01], ["C", -2.17, -0.01, 2.17], ["C", 0.01, 2.17, 2.17]]}, "notes": {"on all the methods": ["These values are for this defect alone, spread at random, with no clusters or precipitates. The higher concentrations may be far more than the crystal can dissolve.", "A charged defect comes with free carriers or with other defects that balance its charge, and their own scattering is left out, as is any heat that carriers conduct. For a shallow dopant, the free carriers can scatter more than the dopant does.", "The charge's pull on the ions is included only within the supercell. In 16 tests in r²SCAN, carrying it on to 11 Å by Coulomb's law typically raised the added resistivity by about 10% (from −4 to +21%), so it's probably a little low here, unless other charges screen that pull. The rates at the lowest frequencies typically rose by half, and at most nearly threefold, while some others fell. In 56 more tests it moved the lowest resonance by over 10% in about a tenth, and at most by a factor of two.", "Scattering by the defect's spin, or by its hopping between equivalent distortions, is left out.", "Spin–orbit coupling is left out.", "In r²SCAN, the added resistivity at 1e20 per cm³ changes by 5.4% without the finest mesh of wavevectors, by relaxation times, and by 2.6% if the second neighbours' own force constants come from the strain alone.", "The pure crystal's own force constants and scattering rates were calculated once beforehand, in 93 core-hours, which the runs below leave out.", "VASP prints its BRMIX warning once in a charged cell's first, rough run, since that starts from neutral atoms' density. That one is harmless."], "on r²SCAN": ["Left free, it lost some of the symmetry of r²SCAN's structure in the small supercell, but gained under 1 meV by that. The single k-point lacks that symmetry too and is the likely cause, so it was relaxed again with the symmetry held, and that is the structure used."]}, "run_times": ["r²SCAN relaxation in VASP, 4 runs (64 to 216 atoms): 495 to 1,585 s each on 32 vCPUs (AMD EPYC, Intel Xeon).", "r²SCAN relaxation in VASP (64 atoms): 66 s on 16 vCPUs (AMD EPYC).", "r²SCAN force constants in VASP (64 atoms): 453 s on 16 vCPUs (AMD EPYC).", "the change in the force constants, and the supercell's stability, 4 runs: 1 to 2 s each on 4 vCPUs (AMD EPYC, Intel Xeon).", "r²SCAN force constants in VASP, 2 runs (216 atoms): 2,370 to 3,433 s each on 32 vCPUs (AMD EPYC, Intel Xeon).", "the change in the force constants, matched between the supercells, 3 runs: 1 to 2 s each on 4 vCPUs (Intel Xeon).", "the T-matrix, and the Boltzmann equation in phono3py, 3 runs: 394 to 449 s each on 16 vCPUs (AMD EPYC).", "the scattering's phase shifts, for any resonances, 3 runs: 70 to 77 s each on 16 vCPUs (AMD EPYC, Intel Xeon).", "HSE06 relaxation in VASP (64 atoms): 318 s on 16 vCPUs (AMD EPYC).", "HSE06 single point, with the orbitals' phases, in VASP (64 atoms): 207 s on 16 vCPUs (Intel Xeon).", "HSE06 force constants in VASP (64 atoms): 1,076 s on 16 vCPUs (Intel Xeon).", "PBEsol relaxation in VASP (64 atoms): 130 s on 16 vCPUs (AMD EPYC).", "PBEsol force constants in VASP (64 atoms): 392 s on 16 vCPUs (AMD EPYC)."]}